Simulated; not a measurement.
{"formula": "CaCuP2O7", "space_group": "P-1", "property": "effective masses", "method": {"name": "r²SCAN without spin–orbit coupling or phonons, as the bare bands' conductivity masses, averaged over each edge's carriers at 300 K", "program": "The DFT code and BoltzTraP2 26.3.1"}, "notes": ["A carrier's mass is the harmonic mean over directions.", "The distance to the next band is the least at one k-point, among the states within 0.1 eV of the edge.", "The moments are held in their order, which a real crystal may have lost at 300 K. Another order, even of nearly the same energy, can halve or double a heavy mass.", "Values are capped at 50 mₑ. A heavier mass is only rough, and the interpolation's noise can make it far too light.", "The remaining notes are on the crystal's structure and ground state.", "r²SCAN can choose the wrong magnetic order, or give one to a crystal that really has none."], "caution": "Some of these results are doubtful; see the notes after them.", "structure": {"cell": {"a": 6.209, "b": 6.375, "c": 7.057, "alpha": 68.24, "beta": 85.91, "gamma": 82.38}, "sites": [["Ca", "2i", 0.1528, 0.2259, 0.3589], ["Cu", "2i", 0.3386, 0.3968, 0.7448], ["P", "2i", 0.1589, 0.7359, 0.2363], ["P", "2i", 0.3692, 0.8633, 0.827], ["O", "2i", 0.0225, 0.4032, 0.769], ["O", "2i", 0.0904, 0.8883, 0.3533], ["O", "2i", 0.2163, 0.8946, 0.0113], ["O", "2i", 0.2593, 0.7152, 0.7453], ["O", "2i", 0.3651, 0.1095, 0.673], ["O", "2i", 0.3556, 0.5595, 0.3208], ["O", "2i", 0.407, 0.239, 0.0923]], "relaxed_in": "r²SCAN", "starting_structure": "a calculated one from the Alexandria database"}, "values": {"electron_mass_mₑ": 20, "electron_masses_by_direction_mₑ": {"along [110]": 9.7, "at 4° from [1−10]": 24, "at 3° from the normal to the ab plane": "over 50"}, "electron_density_of_states_mass_mₑ": 19, "effective_density_of_conduction_states_at_300_K_per_cm3": 2.1e+21, "distance_to_the_next_conduction_band_of_its_spin_eV": 0.0, "hole_mass_mₑ": 36, "hole_masses_by_direction_mₑ": {"at 13° from b": 21, "at 10° from the normal to the bc plane": 47, "at 10° from the normal to the ab plane": "over 50"}, "hole_density_of_states_mass_mₑ": 13, "effective_density_of_valence_states_at_300_K_per_cm3": 1.2e+21, "distance_to_the_next_valence_band_of_its_spin_eV": 0.04}, "ground_state": {"method": "r²SCAN", "program": "dft", "energy_above_hull_meV_per_atom": 24, "magnetic_order": "antiferromagnetic"}, "notes_on_the_results": {"notes": ["Electrons: 9.66 mₑ along [110], 24.0 at 4° from [1−10] and 320 at 3° from the normal to the ab plane, with a harmonic mean of 20.2. Their density-of-states mass, with all bands and valleys, is 19.2 mₑ. At the edge's own wavevector, the next band of its spin lies 0.02 eV higher. Among the states within 0.1 eV of the edge, that vertical distance falls to zero.", "Holes: 20.9 mₑ at 13° from b, 47.1 at 10° from the normal to the bc plane and 70 at 10° from the normal to the ab plane, with a harmonic mean of 36.0. Their density-of-states mass, with all bands and valleys, is 13.4 mₑ. At the edge's own wavevector, the next band of its spin lies 0.08 eV lower. Among the states within 0.1 eV of the edge, that vertical distance falls to about 0.04 eV.", "The gap of these bands, 1.52 eV, is well under HSE06's, 4.19, but HSE06 can overstate the gaps of such compounds, so either may be the nearer.", "The magnetic cell is twice as large as the crystal's primitive cell. That folds the bands, so the next band can be the same one, brought from another wavevector.", "The remaining notes are on the crystal's structure and ground state.", "The crystal lies 24 meV per atom above another structure of this formula, a measured one (COD 1001428) in space group P2_1/c.", "Without a U, the gap in r²SCAN of a compound with moments on an open d shell can be several times too narrow."], "on_the_method": {"known_error": "We have no test on magnets or on bands as narrow as its electrons' and holes', whose masses depend strongly on the functional, and whose real carriers often hop as small polarons."}}, "run_times": {"this_property": ["r²SCAN single point with band energies, 7 runs (44 atoms, 80 k-points, spin-polarised): from 62 s (bands at 1 k-point) to 3.1 min (bands at 160 k-points) on 16 vCPUs, summing to 17 min.", "BoltzTraP2, band interpolation and Boltzmann transport (44 atoms, 12 bands, 209 irreducible k-points): 5 s on 4 vCPUs (AMD EPYC).", "Together these used 4.4 vCPU-hours."]}}